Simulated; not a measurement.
{"formula": "BaAu2GaSn", "space_group": "P4/nmm", "property": "Bader charges", "method": {"name": "r²SCAN, with Bader's analysis of the density", "program": "our DFT code", "known_error": "In our tests on over 100 crystals, our DFT code's and VASP's mean charges of an element differed by 0.01 e in the median, and by about 0.3 e at most, in perchlorates, where our DFT code's match a calculation with all the electrons."}, "notes": ["Sites are numbered by element in the order of the structure's list, and are given only where an element's atoms differ by 0.05 e or more.", "A Bader charge is not an oxidation state: in a salt it's usually smaller, and in an alloy it also counts how the atoms share the space.", "Our own script averages the atoms' charges, and gives any maximum of the density on a bond between two like atoms of a non-metal or metalloid to those atoms.", "Electrons between the atoms, as in an electride, count as an atom's unless the density has a maximum there.", "The values leave out spin–orbit coupling."], "structure": {"origin_choice": 2, "cell": {"a": 4.785, "c": 10.704}, "sites": [["Ba", "2c", 0.25, 0.25, 0.2394], ["Au", "2a", 0.75, 0.25, 0], ["Au", "2c", 0.25, 0.25, 0.6494], ["Ga", "2c", 0.25, 0.25, 0.892], ["Sn", "2b", 0.75, 0.25, 0.5]], "relaxed_in": "r²SCAN", "starting_structure": "a calculated one from the Open Quantum Materials Database"}, "values": {"mean_charges_e": {"Ba": 1.33, "Au": -0.96, "Ga": 0.4, "Sn": 0.19}, "charges_of_unlike_sites_e": {"Au1": -0.85, "Au2": -1.08}, "mean_basin_volumes_Å3": {"Ba": 26.0, "Au": 27.5, "Ga": 16.8, "Sn": 24.8}}, "ground_state": {"method": "r²SCAN", "program": "our DFT code", "energy_above_hull_meV_per_atom": 0, "magnetic_order": "none"}, "run_times": {"this_property": ["Our DFT code, r²SCAN single point with Bader charges (10 atoms, 384 k-points): 16 s on 4 vCPUs (AMD EPYC)."]}}